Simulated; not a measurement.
{"material": "amorphous Y₀.₉Si₀.₁O₁.₅₅ on GaSb", "family": "amorphous insulators on silicon, germanium and other cubic channels", "design": {"channel": "GaSb", "host": "Y", "guest": "Si", "share": 0.1, "nitrogen": 0}, "what": "one cell of amorphous Y₀.₉Si₀.₁O₁.₅₅", "formula": "Y36O62Si4", "method": "Quenched from the melt with the learned potential PET-MAD, which also gave the vibrations, and relaxed with its cell in r²SCAN (our DFT code). The gap with vibrations is from one snapshot, so its difference from the gap at rest is noisy. A gap is at Γ. It passes over one filled level for every 20 anions, and up to as many empty ones that are spread over fewer than ten atoms. The optical permittivity is from r²SCAN in VASP.", "check_against_measurements": {"summary": "This method failed its check, against internal photoemission from one group on 12 channels and photoemission from seven groups on silicon. Between channels, a change in the insulator's conduction edge over the channel's valence edge was 0.68 eV off (root mean square), where 0.5 was allowed and predicting no change gives 0.70. A change of insulator was 0.69 eV off for electrons, against 0.64, and 0.87 for holes, against 0.92. Without silica, both were about twice as far off as predicting no change. Against internal photoemission, the conduction edges of insulators other than silica lay 0.5 eV too low on silicon, on average, and 0.5 eV too high on germanium. Barriers for holes were 0.7 eV too high on average, and Al₂O₃'s and HfO₂'s on silicon 0.9 to 2.3 eV too high. Nine of the alloy channels weren't compared, SiGe among them. The channel's gap, which the barrier for electrons subtracts, is unchecked, as are the density, the permittivity and the bonds.", "properties": {}}, "caveats": ["By our own rule, a cell is partly crystallised if its cations' strongest Bragg peak is over half a perfect crystal's. Glassy ones have 0.15 to 0.4 of it, and some lie between.", "The hybrid's gaps of these glasses can miss those of real films by about 2 eV either way. Silica's is 9.9 eV against a measured 8.9 (Afanas'ev and Stesmans, 2000)."], "quench_ps": 13.8, "partly_crystallised": false, "density_g_cm3": 4.863, "optical_permittivity_zz": 3.679, "gap_ev": {"r2scan": 4.397, "hse06": 5.388, "dielectric_dependent_pbe0": 6.324, "dielectric_dependent_pbe0_with_vibrations": 6.111}, "cations": {"Si": {"anions_around": 4.0, "median_bond_angstrom": 1.641}, "Y": {"anions_around": 6.361, "median_bond_angstrom": 2.289}}, "largest_force_left_ev_angstrom": 0.036, "structure_from_learned_potential": {"lattice_angstrom": [[11.446, 0.0, 0.0], [0.0, 11.446, 0.0], [0.0, 0.0, 11.446]], "sites_fractional": [["Si", 0.6254, 0.5354, 0.3812], ["O", 0.0098, 0.511, 0.5971], ["Y", 0.2087, 0.7938, 0.8266], ["Y", 0.989, 0.33, 0.5143], ["Y", 0.4516, 0.5933, 0.8987], ["O", 0.2185, 0.0503, 0.1042], ["O", 0.5081, 0.5823, 0.3086], ["Y", 0.6415, 0.449, 0.6799], ["O", 0.5426, 0.3022, 0.089], ["O", 0.7326, 0.6033, 0.3118], ["O", 0.0301, 0.5346, 0.9679], ["Y", 0.1611, 0.2897, 0.2442], ["O", 0.5956, 0.9965, 0.041], ["O", 0.6462, 0.5674, 0.0167], ["O", 0.1866, 0.1336, 0.3506], ["Y", 0.9631, 0.5312, 0.7875], ["Y", 0.4901, 0.9054, 0.8886], ["Y", 0.2559, 0.858, 0.1234], ["Si", 0.0431, 0.6427, 0.5557], ["Y", 0.7414, 0.0602, 0.9284], ["O", 0.8905, 0.7051, 0.8434], ["Y", 0.8373, 0.211, 0.1915], ["O", 0.1684, 0.3136, 0.5828], ["O", 0.792, 0.4429, 0.8082], ["Y", 0.6049, 0.6867, 0.1567], ["O", 0.4829, 0.9646, 0.7046], ["O", 0.5233, 0.3226, 0.5859], ["O", 0.2741, 0.4646, 0.2788], ["Y", 0.6849, 0.3881, 0.9774], ["Y", 0.5063, 0.1247, 0.1484], ["O", 0.5077, 0.7558, 0.0069], ["Y", 0.2435, 0.9222, 0.5416], ["Y", 0.0544, 0.7768, 0.3197], ["Y", 0.767, 0.7657, 0.4443], ["O", 0.0964, 0.9207, 0.4369], ["Y", 0.4506, 0.4073, 0.223], ["O", 0.6263, 0.398, 0.3452], ["Y", 0.6798, 0.9655, 0.6601], ["Y", 0.9426, 0.0284, 0.4596], ["O", 0.3313, 0.2346, 0.7511], ["Y", 0.8468, 0.2373, 0.751], ["O", 0.3876, 0.0048, 0.2747], ["O", 0.3836, 0.229, 0.2877], ["Y", 0.8983, 0.5085, 0.2613], ["O", 0.5972, 0.6264, 0.7616], ["O", 0.5359, 0.4015, 0.8488], ["O", 0.937, 0.6792, 0.4647], ["O", 0.1537, 0.6663, 0.4718], ["Y", 0.9611, 0.8871, 0.747], ["Y", 0.5138, 0.9346, 0.4187], ["O", 0.8104, 0.2404, 0.9528], ["O", 0.8505, 0.9091, 0.584], ["O", 0.8423, 0.3947, 0.1261], ["O", 0.0498, 0.8682, 0.9155], ["O", 0.6865, 0.8878, 0.8359], ["Y", 0.3666, 0.3365, 0.9312], ["O", 0.85, 0.0428, 0.0901], ["O", 0.3817, 0.8045, 0.4807], ["O", 0.018, 0.6278, 0.1932], ["Y", 0.32, 0.624, 0.3924], ["Y", 0.0286, 0.0291, 0.0317], ["O", 0.6673, 0.1398, 0.7578], ["O", 0.0637, 0.8696, 0.1484], ["O", 0.0647, 0.713, 0.6802], ["O", 0.9765, 0.1554, 0.6082], ["O", 0.61, 0.0777, 0.5154], ["O", 0.3007, 0.9405, 0.9309], ["O", 0.1924, 0.3604, 0.0621], ["Y", 0.7436, 0.9311, 0.1929], ["O", 0.1593, 0.1357, 0.9102], ["Y", 0.3245, 0.4042, 0.6448], ["Si", 0.2694, 0.0749, 0.9748], ["O", 0.3928, 0.5019, 0.0623], ["Y", 0.2056, 0.5533, 0.1073], ["O", 0.389, 0.5612, 0.5592], ["Y", 0.4818, 0.1533, 0.6637], ["O", 0.639, 0.5759, 0.5151], ["O", 0.6202, 0.8263, 0.5436], ["O", 0.3627, 0.075, 0.4867], ["Y", 0.6799, 0.2399, 0.4504], ["O", 0.0156, 0.3232, 0.7998], ["O", 0.7786, 0.7681, 0.082], ["Y", 0.7132, 0.707, 0.8963], ["O", 0.8634, 0.1924, 0.3846], ["O", 0.0187, 0.3845, 0.3341], ["O", 0.3915, 0.1438, 0.9787], ["O", 0.1519, 0.9552, 0.7023], ["Y", 0.4877, 0.7104, 0.6236], ["O", 0.0183, 0.2059, 0.1339], ["O", 0.3871, 0.7499, 0.7863], ["Si", 0.3244, 0.1126, 0.3513], ["O", 0.868, 0.8879, 0.3345], ["O", 0.243, 0.7233, 0.2484], ["Y", 0.0091, 0.3404, 0.9924], ["O", 0.7881, 0.3323, 0.5844], ["O", 0.9065, 0.0497, 0.8298], ["O", 0.6659, 0.1161, 0.2571], ["Y", 0.9795, 0.7259, 0.0263], ["O", 0.3079, 0.4823, 0.818], ["O", 0.2164, 0.7123, 0.9992], ["Y", 0.1379, 0.1788, 0.7199], ["O", 0.6195, 0.8289, 0.2971]]}, "structure_after_r2scan": {"lattice_angstrom": [[11.246, 0.039, -0.146], [0.039, 11.516, -0.382], [-0.146, -0.382, 11.365]], "sites_fractional": [["Si", 0.6322, 0.5358, 0.3812], ["O", 0.9999, 0.5158, 0.5981], ["Y", 0.1997, 0.7831, 0.8295], ["Y", 0.9791, 0.3268, 0.512], ["Y", 0.447, 0.5962, 0.9011], ["O", 0.2477, 0.0642, 0.1075], ["O", 0.5102, 0.5808, 0.3112], ["Y", 0.6362, 0.447, 0.6763], ["O", 0.5316, 0.2965, 0.0785], ["O", 0.7323, 0.6066, 0.3107], ["O", 0.0335, 0.5223, 0.974], ["Y", 0.1674, 0.2919, 0.2503], ["O", 0.5935, 0.9945, 0.0412], ["O", 0.6366, 0.578, 0.0088], ["O", 0.177, 0.1297, 0.3463], ["Y", 0.9616, 0.514, 0.7926], ["Y", 0.4782, 0.9123, 0.8803], ["Y", 0.2883, 0.8511, 0.1245], ["Si", 0.0405, 0.6397, 0.5509], ["Y", 0.7358, 0.0635, 0.9321], ["O", 0.8959, 0.6851, 0.851], ["Y", 0.8382, 0.2238, 0.1957], ["O", 0.1624, 0.3156, 0.5811], ["O", 0.7864, 0.4332, 0.8128], ["Y", 0.5924, 0.6898, 0.1597], ["O", 0.4579, 0.9646, 0.6896], ["O", 0.5165, 0.3169, 0.5792], ["O", 0.2753, 0.4618, 0.2801], ["Y", 0.6837, 0.393, 0.9762], ["Y", 0.4924, 0.1222, 0.1435], ["O", 0.4664, 0.7713, 0.035], ["Y", 0.2701, 0.9276, 0.5714], ["Y", 0.0762, 0.78, 0.322], ["Y", 0.7766, 0.7795, 0.4336], ["O", 0.1177, 0.9183, 0.4554], ["Y", 0.4509, 0.4049, 0.2226], ["O", 0.6336, 0.3971, 0.3412], ["Y", 0.6948, 0.9704, 0.6637], ["Y", 0.9614, 0.0306, 0.4499], ["O", 0.3273, 0.2431, 0.7491], ["Y", 0.8366, 0.232, 0.7474], ["O", 0.3876, 0.9959, 0.2771], ["O", 0.3786, 0.2229, 0.2944], ["Y", 0.9072, 0.5215, 0.2686], ["O", 0.594, 0.6224, 0.767], ["O", 0.5315, 0.4019, 0.8439], ["O", 0.9381, 0.675, 0.4526], ["O", 0.1532, 0.6467, 0.4672], ["Y", 0.9777, 0.9053, 0.7286], ["Y", 0.5124, 0.9295, 0.4267], ["O", 0.8141, 0.2388, 0.9536], ["O", 0.8591, 0.9135, 0.5671], ["O", 0.8403, 0.4019, 0.1287], ["O", 0.0341, 0.8779, 0.9139], ["O", 0.6671, 0.881, 0.8291], ["Y", 0.3705, 0.3348, 0.9301], ["O", 0.8536, 0.0457, 0.0909], ["O", 0.3862, 0.7971, 0.4843], ["O", 0.0259, 0.6323, 0.1925], ["Y", 0.3253, 0.6207, 0.398], ["Y", 0.0435, 0.0246, 0.0593], ["O", 0.6477, 0.1438, 0.7705], ["O", 0.0875, 0.8729, 0.1556], ["O", 0.0681, 0.7258, 0.6706], ["O", 0.9751, 0.1551, 0.6078], ["O", 0.6162, 0.0741, 0.5199], ["O", 0.2859, 0.9329, 0.9308], ["O", 0.2017, 0.3539, 0.0651], ["Y", 0.7419, 0.9388, 0.1903], ["O", 0.15, 0.1335, 0.9153], ["Y", 0.323, 0.4059, 0.6435], ["Si", 0.2687, 0.073, 0.9679], ["O", 0.3991, 0.5067, 0.0668], ["Y", 0.2075, 0.5513, 0.1055], ["O", 0.3958, 0.5583, 0.5657], ["Y", 0.4815, 0.1561, 0.6661], ["O", 0.6451, 0.5723, 0.5193], ["O", 0.6285, 0.8257, 0.5457], ["O", 0.3598, 0.0769, 0.4882], ["Y", 0.6701, 0.2327, 0.4421], ["O", 0.0109, 0.3171, 0.8017], ["O", 0.7739, 0.7736, 0.0817], ["Y", 0.7187, 0.7108, 0.8966], ["O", 0.8659, 0.1901, 0.3838], ["O", 0.0118, 0.3836, 0.3352], ["O", 0.3976, 0.1283, 0.9487], ["O", 0.1545, 0.9748, 0.7128], ["Y", 0.5, 0.7111, 0.6268], ["O", 0.0211, 0.2088, 0.1391], ["O", 0.3847, 0.7525, 0.7866], ["Si", 0.3182, 0.1064, 0.352], ["O", 0.8825, 0.891, 0.3228], ["O", 0.2606, 0.719, 0.2458], ["Y", 0.0107, 0.3322, 0.996], ["O", 0.7814, 0.3259, 0.5852], ["O", 0.8581, 0.0396, 0.7881], ["O", 0.6589, 0.1302, 0.253], ["Y", 0.9894, 0.727, 0.027], ["O", 0.3008, 0.4852, 0.8229], ["O", 0.2016, 0.7079, 0.9958], ["Y", 0.1386, 0.1861, 0.7199], ["O", 0.625, 0.8375, 0.2973]]}, "run_times": ["r²SCAN and HSE06 on the channel's crystal in our DFT code (8 atoms): 64 s on 16 vCPUs (AMD EPYC).", "melt, quench and vibrations of the glass with PET-MAD, 6 runs (102 atoms): 940 to 2,115 s each on 4 vCPUs (AMD EPYC, Intel Xeon).", "r²SCAN relaxation of the glass in our DFT code, 6 runs (102 atoms): 167 to 469 s each on 16 vCPUs (AMD EPYC, Intel Xeon).", "levels of the glass in our DFT code, once with HSE06 and twice with dielectric-dependent PBE0, 6 runs (102 atoms): 212 to 444 s each on 16 vCPUs (AMD EPYC, Intel Xeon).", "melt and quench of the insulator on the channel with PET-MAD, 10 runs (253 atoms): 1,223 to 1,869 s each on 16 vCPUs (AMD EPYC).", "r²SCAN relaxation of the stack in our DFT code, 10 runs (253 atoms): 307 to 991 s each on 16 vCPUs (AMD EPYC, Intel Xeon)."]}